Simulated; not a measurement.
{"material": "Rh(001) on TiO₂(110) (rutile structure)", "family": "metal films on oxides and halides", "design": {"metal": "Rh(001)", "substrate": "TiO2(110)"}, "interface": "Rh(001) on TiO₂(110) (rutile structure)", "metal_structure": "fcc", "model": "A clean film on a clean face, at 0 K. It is strained to a common cell with at least six of its atoms to a layer, and never to a smaller one or a multiple of that, even where the two lattices match, so it usually meets the face at many different sites. The work of adhesion is the work to part them, or twice the metal's surface energy if that is less. The contact angle follows from it by the Young–Dupré equation.", "method": "r²SCAN+rVV10 with PAW, in the DFT code. The film was then moved to slabs of six and of seven layers, relaxed beforehand in the face's smallest cell. The work to part is the mean on those two, and the DFT structure and the distances are on seven layers. The ceramic's surface energy is the mean for slabs of six and of seven layers, which give 0.87 and 0.96 J/m², by r²SCAN+rVV10, with its own PAW datasets and a smooth cutoff centred on 540 eV. Those two had every atom free, 0.05 eV of smearing and a dipole correction. Each material's crystal, the ceramic's surface energy, the metal's and an insulator's band edges were calculated once beforehand, and aren't among this design's timed runs. The crystals and edges are from the DFT code, and a surface energy whose method isn't given above is from the DFT code.", "check_against_measurements": {"summary": "The work of adhesion was compared with published wetting, mostly read at second hand (Harding 1970, Ogino 1973, Li 1992, Gladkikh 2015, and others). Nearly all is of liquid drops, whose works were divided by 0.78, the median ratio of the liquids' measured tensions to the calculated surface energies. On 46 pairs, changes were 0.73 J/m² off, against 0.84 for predicting none, but changes of substrate alone were no better than predicting none, and Fe, Co and Ni on silica came out about 1 J/m² too low. So the least change is supported only for a change of metal. A single contact angle, fitted to all pairs, does better, at 0.60. Pairs that reacted in the laboratory were left out, though some are allowed here, such as Ti on MgO. The angle was not scored, and the height and the barrier are unchecked. Three pairs that were found later, on Y₂O₃ and BaTiO₃, were missed by 0.4 to 0.6 J/m², and leave those figures nearly as they are. Only 16 of the listed crystals were compared, so the rest are unchecked, as are films of Sb, Bi and compounds.", "properties": {"work of adhesion": {"bar": "missed, with an error in a change of 0.73 J/m² where at most 0.45 was allowed, and 73% of signs right where 80% were needed", "least_change_taken_as_resolved": "0.8 J/m²"}}, "failed": {"a work of adhesion's change between two substrates": "an error in a change of 0.68 J/m², against a bar of 0.45 and 0.60 for predicting no change"}}, "warnings": ["There is no Hubbard U, and no spin unless the metal is a magnet, so electrons that pass to the oxide's cations are poorly described."], "caution": "Some of these results are doubtful; see the notes after them.", "work_of_adhesion_J_per_m2": 1.22, "work_to_part_J_per_m2": 1.22, "work_to_part_before_sides_relax_J_per_m2": null, "work_to_part_by_PET_MAD_J_per_m2": null, "given_back_as_sides_relax_J_per_m2": null, "contact_angle_degrees": 127, "metal_surface_energy_J_per_m2": 3.08, "ceramic_surface_energy_mean_of_both_faces_J_per_m2": 0.91, "first_layer_above_highest_ceramic_atom_angstrom": 1.71, "first_layer_to_nearest_ceramic_atom": {"Rh–O": {"least_angstrom": 1.95, "mean_angstrom": 2.47, "film_atoms": 11, "film_atoms_near_the_least": 5, "near_means_within_angstrom": 0.35}, "Rh–Ti": {"least_angstrom": 3.16, "mean_angstrom": 3.36, "film_atoms": 11, "film_atoms_near_the_least": 9, "near_means_within_angstrom": 0.35}}, "in_the_top_angstrom_of_a_cell_of_the_bare_face": "1 O", "area_angstrom2": 76.5, "film_principal_strains": [0.0074, -0.0375], "angle_as_laid_between_film_shortest_in_plane_bond_and_face_shortest_repeat_degrees": 26.0, "k_mesh": [5, 2, 1], "electron_barrier_with_HSE06_edges_eV": null, "ceramic_HSE06_gap_on_its_mesh_eV": 3.39, "barrier_range_over_the_middle_atoms_eV": null, "barrier_definition": "The bulk's HSE06 conduction edge, lined up on the electrostatic potential at the slab's middle atoms, less the slab's r²SCAN+rVV10 Fermi level. The range is the span of those atoms' line-ups. That span is between single sites of a thin, relaxed slab, and isn't the mean's error. In 173 test designs the innermost atoms alone moved the mean by at most about 0.25 eV.", "bulk_HSE06_and_r2SCAN_edges_seconds_on_16_CPUs": 7, "structure_relaxed_by_PET_MAD": {"cell_angstrom": [[0.0, -5.904, 0.0], [12.964, -2.952, 0.0], [0.0, 0.0, 27.548]], "elements": ["O", "O", "O", "O", "Ti", "Ti", "Ti", "Ti", "Ti", "Ti", "Ti", "Ti", "O", "O", "O", "O", "O", "O", "O", "O", "O", "O", "O", "O", "O", "O", "O", "O", "Ti", "Ti", "Ti", "Ti", "Ti", "Ti", "Ti", "Ti", "O", "O", "O", "O", "O", "O", "O", "O", "O", "O", "O", "O", "O", "O", "O", "O", "Ti", "Ti", "Ti", "Ti", "Ti", "Ti", "Ti", "Ti", "O", "O", "O", "O", "O", "O", "O", "O", "O", "O", "O", "O", "Rh", "Rh", "Rh", "Rh", "Rh", "Rh", "Rh", "Rh", "Rh", "Rh", "Rh", "Rh", "Rh", "Rh", "Rh", "Rh", "Rh", "Rh", "Rh", "Rh", "Rh", "Rh", "Rh", "Rh", "Rh", "Rh", "Rh", "Rh", "Rh", "Rh", "Rh", "Rh", "Rh", "Rh", "Rh", "Rh", "Rh", "Rh", "Rh", "Rh", "Rh", "Rh", "Rh", "Rh"], "positions_angstrom": [[3.242, -5.894, 5.5], [3.242, -2.942, 5.5], [9.724, -5.894, 5.5], [9.724, -2.942, 5.5], [6.484, -5.902, 6.844], [6.484, -2.95, 6.844], [0.002, -2.95, 6.844], [0.002, -5.902, 6.844], [3.243, -4.412, 6.58], [3.243, -1.46, 6.58], [9.725, -4.412, 6.58], [9.725, -7.364, 6.58], [1.203, -4.42, 6.556], [1.203, -1.468, 6.556], [7.685, -4.42, 6.556], [7.685, -7.372, 6.556], [5.283, -4.42, 6.554], [5.283, -1.468, 6.554], [11.765, -4.42, 6.554], [11.765, -7.371, 6.554], [3.243, -5.902, 8.021], [3.243, -2.95, 8.021], [9.724, -5.902, 8.021], [9.724, -2.95, 8.021], [6.482, -5.902, 8.69], [6.482, -2.95, 8.69], [0.0, -2.95, 8.69], [0.0, -5.902, 8.69], [3.241, -5.904, 9.963], [3.241, -2.952, 9.963], [9.723, -5.904, 9.963], [9.723, -2.952, 9.963], [6.482, -4.428, 9.963], [6.482, -1.476, 9.963], [0.0, -1.476, 9.963], [0.0, -4.428, 9.963], [4.509, -4.428, 9.963], [4.509, -1.476, 9.963], [10.991, -4.428, 9.963], [10.991, -7.38, 9.963], [1.972, -4.428, 9.963], [1.972, -1.476, 9.963], [8.454, -4.428, 9.963], [8.454, -7.38, 9.963], [6.491, -5.907, 11.275], [6.483, -2.952, 11.279], [-0.009, -2.951, 11.275], [-0.001, -5.906, 11.28], [3.227, -5.904, 11.985], [3.247, -2.955, 11.985], [9.72, -5.898, 11.993], [9.721, -2.962, 12.013], [6.487, -5.904, 13.154], [6.476, -2.954, 13.163], [-0.006, -2.95, 13.153], [0.001, -5.899, 13.164], [3.242, -4.426, 13.215], [3.238, -1.474, 13.298], [9.722, -4.39, 13.322], [9.72, -7.338, 13.208], [1.231, -4.421, 13.362], [1.233, -1.482, 13.358], [7.722, -4.424, 13.358], [7.721, -7.389, 13.382], [5.244, -4.438, 13.354], [5.246, -1.475, 13.36], [11.724, -4.424, 13.403], [11.715, -7.39, 13.341], [3.24, -5.905, 14.491], [3.242, -2.954, 14.496], [9.721, -5.919, 14.46], [9.719, -2.95, 14.612], [8.462, -9.319, 16.296], [7.297, -6.941, 16.334], [6.192, -10.474, 16.323], [12.111, -10.764, 16.333], [10.947, -8.38, 16.3], [9.701, -11.806, 16.414], [15.55, -12.052, 16.369], [14.37, -9.616, 16.335], [13.219, -13.139, 16.326], [18.003, -11.043, 16.33], [16.818, -14.503, 16.372], [7.927, -11.116, 18.215], [6.765, -8.722, 18.212], [5.571, -6.31, 18.224], [11.474, -12.494, 18.215], [10.293, -10.063, 18.242], [9.107, -7.642, 18.242], [14.996, -13.81, 18.228], [13.83, -11.397, 18.222], [12.637, -8.985, 18.216], [17.368, -12.751, 18.228], [16.181, -10.328, 18.246], [8.52, -9.389, 20.154], [7.342, -6.974, 20.154], [6.163, -10.463, 20.154], [12.056, -10.731, 20.154], [10.877, -8.316, 20.154], [9.699, -11.804, 20.154], [15.592, -12.073, 20.154], [14.413, -9.658, 20.154], [13.234, -13.146, 20.154], [17.948, -10.999, 20.154], [16.77, -14.488, 20.154], [7.931, -11.133, 22.048], [6.753, -8.718, 22.048], [5.574, -6.303, 22.048], [11.467, -12.475, 22.048], [10.288, -10.06, 22.048], [9.11, -7.645, 22.048], [15.002, -13.817, 22.048], [13.824, -11.402, 22.048], [12.645, -8.987, 22.048], [17.359, -12.744, 22.048], [16.181, -10.328, 22.048]]}, "structure_relaxed_by_DFT": {"cell_angstrom": [[0.0, -5.904, 0.0], [12.964, -2.952, 0.0], [0.0, 0.0, 40.59]], "elements": ["O", "O", "O", "O", "Ti", "Ti", "Ti", "Ti", "Ti", "Ti", "Ti", "Ti", "O", "O", "O", "O", "O", "O", "O", "O", "O", "O", "O", "O", "O", "O", "O", "O", "Ti", "Ti", "Ti", "Ti", "Ti", "Ti", "Ti", "Ti", "O", "O", "O", "O", "O", "O", "O", "O", "O", "O", "O", "O", "O", "O", "O", "O", "Ti", "Ti", "Ti", "Ti", "Ti", "Ti", "Ti", "Ti", "O", "O", "O", "O", "O", "O", "O", "O", "O", "O", "O", "O", "O", "O", "O", "O", "Ti", "Ti", "Ti", "Ti", "Ti", "Ti", "Ti", "Ti", "O", "O", "O", "O", "O", "O", "O", "O", "O", "O", "O", "O", "O", "O", "O", "O", "Ti", "Ti", "Ti", "Ti", "Ti", "Ti", "Ti", "Ti", "O", "O", "O", "O", "O", "O", "O", "O", "O", "O", "O", "O", "O", "O", "O", "O", "Ti", "Ti", "Ti", "Ti", "Ti", "Ti", "Ti", "Ti", "O", "O", "O", "O", "O", "O", "O", "O", "O", "O", "O", "O", "O", "O", "O", "O", "Ti", "Ti", "Ti", "Ti", "Ti", "Ti", "Ti", "Ti", "O", "O", "O", "O", "O", "O", "O", "O", "O", "O", "O", "O", "Rh", "Rh", "Rh", "Rh", "Rh", "Rh", "Rh", "Rh", "Rh", "Rh", "Rh", "Rh", "Rh", "Rh", "Rh", "Rh", "Rh", "Rh", "Rh", "Rh", "Rh", "Rh", "Rh", "Rh", "Rh", "Rh", "Rh", "Rh", "Rh", "Rh", "Rh", "Rh", "Rh", "Rh", "Rh", "Rh", "Rh", "Rh", "Rh", "Rh", "Rh", "Rh", "Rh", "Rh"], "positions_angstrom": [[3.061, -5.986, 5.54], [3.061, -3.034, 5.54], [-3.421, -3.034, 5.538], [-3.421, -0.082, 5.538], [6.302, -5.986, 7.039], [6.302, -3.035, 7.039], [-0.18, -3.035, 7.037], [-0.18, -0.083, 7.037], [3.061, -4.51, 6.599], [3.061, -1.558, 6.599], [-3.421, -1.558, 6.598], [-3.421, 1.394, 6.598], [1.04, -4.51, 6.701], [1.04, -1.558, 6.701], [-5.441, -1.558, 6.702], [-5.441, 1.393, 6.702], [5.081, -4.51, 6.701], [5.081, -1.558, 6.7], [-1.401, -1.558, 6.699], [-1.4, 1.393, 6.699], [3.061, -5.986, 8.088], [3.061, -3.035, 8.088], [-3.421, -3.035, 8.087], [-3.421, -0.083, 8.087], [6.272, -5.998, 21.876], [6.274, -3.036, 21.876], [-0.208, -3.042, 21.866], [-0.209, -0.09, 21.868], [3.032, -5.988, 23.104], [3.032, -3.051, 23.093], [-3.45, -3.034, 23.085], [-3.45, -0.097, 23.098], [6.273, -4.518, 23.073], [6.272, -1.565, 23.077], [-0.204, -1.568, 23.066], [-0.215, 1.388, 23.068], [4.316, -4.519, 23.115], [4.313, -1.565, 23.151], [-2.168, -1.564, 23.117], [-2.17, 1.383, 23.138], [1.748, -4.52, 23.116], [1.751, -1.564, 23.139], [-4.734, -1.564, 23.11], [-4.732, 1.384, 23.145], [6.281, -5.986, 24.447], [6.26, -3.05, 24.448], [-0.218, -3.042, 24.429], [-0.212, -0.092, 24.436], [3.034, -5.95, 25.092], [3.025, -3.095, 25.069], [-3.454, -2.998, 25.065], [-3.459, -0.136, 25.092], [6.266, -5.999, 26.285], [6.264, -3.04, 26.282], [-0.218, -3.044, 26.272], [-0.216, -0.092, 26.268], [3.029, -4.555, 26.534], [3.012, -1.6, 26.21], [-3.468, -1.531, 26.521], [-3.444, 1.419, 26.21], [1.007, -4.516, 26.575], [1.032, -1.576, 26.398], [-5.451, -1.549, 26.516], [-5.453, 1.372, 26.503], [5.02, -4.538, 26.535], [5.019, -1.555, 26.493], [-1.442, -1.567, 26.595], [-1.47, 1.38, 26.401], [2.904, -6.103, 27.646], [3.042, -2.97, 27.536], [-3.463, -3.111, 27.52], [-3.384, -0.0, 27.667], [9.521, -5.99, 18.604], [9.52, -3.041, 18.605], [3.041, -3.041, 18.606], [3.041, -0.086, 18.607], [6.282, -5.992, 19.849], [6.281, -3.04, 19.85], [-0.201, -3.04, 19.841], [-0.2, -0.089, 19.847], [9.522, -4.517, 19.837], [9.522, -1.568, 19.834], [3.04, -1.566, 19.837], [3.04, 1.384, 19.842], [7.543, -4.516, 19.895], [7.543, -1.563, 19.89], [1.06, -1.564, 19.887], [1.061, 1.388, 19.889], [5.02, -4.515, 19.889], [5.02, -1.564, 19.884], [-1.463, -1.564, 19.883], [-1.463, 1.388, 19.88], [9.522, -5.995, 21.148], [9.521, -3.037, 21.151], [3.039, -3.037, 21.151], [3.039, -0.091, 21.153], [12.77, -5.989, 15.36], [12.77, -3.037, 15.36], [6.288, -3.037, 15.362], [6.288, -0.086, 15.362], [9.53, -5.99, 16.537], [9.53, -3.038, 16.534], [3.048, -3.038, 16.539], [3.049, -0.086, 16.537], [12.771, -4.513, 16.644], [12.771, -1.563, 16.644], [6.289, -1.562, 16.649], [6.289, 1.39, 16.648], [10.805, -4.513, 16.625], [10.805, -1.562, 16.626], [4.323, -1.562, 16.628], [4.323, 1.39, 16.626], [8.254, -4.513, 16.619], [8.254, -1.562, 16.62], [1.773, -1.561, 16.621], [1.772, 1.39, 16.62], [12.771, -5.99, 17.905], [12.77, -3.038, 17.906], [6.29, -3.039, 17.91], [6.289, -0.085, 17.91], [16.018, -5.988, 12.089], [16.018, -3.036, 12.089], [9.535, -3.036, 12.087], [9.535, -0.084, 12.087], [12.776, -5.989, 13.451], [12.776, -3.037, 13.449], [6.295, -3.037, 13.453], [6.294, -0.085, 13.454], [16.017, -4.513, 13.277], [16.017, -1.561, 13.277], [9.536, -1.561, 13.275], [9.536, 1.39, 13.275], [14.037, -4.512, 13.368], [14.037, -1.56, 13.368], [7.555, -1.56, 13.37], [7.555, 1.392, 13.37], [11.516, -4.512, 13.363], [11.516, -1.56, 13.363], [5.035, -1.56, 13.365], [5.035, 1.392, 13.366], [16.017, -5.988, 14.64], [16.018, -3.037, 14.64], [9.536, -3.036, 14.639], [9.536, -0.085, 14.639], [19.263, -5.987, 8.832], [19.263, -3.035, 8.832], [12.781, -3.035, 8.831], [12.781, -0.083, 8.831], [16.021, -5.987, 9.912], [16.021, -3.035, 9.913], [9.539, -3.035, 9.911], [9.539, -0.083, 9.911], [19.262, -4.511, 10.223], [19.262, -1.559, 10.222], [12.78, -1.559, 10.221], [12.78, 1.392, 10.221], [17.308, -4.511, 10.085], [17.308, -1.559, 10.085], [10.826, -1.559, 10.084], [10.826, 1.393, 10.084], [14.736, -4.511, 10.082], [14.736, -1.559, 10.082], [8.254, -1.559, 10.081], [8.254, 1.393, 10.081], [19.264, -5.987, 11.392], [19.264, -3.035, 11.392], [12.781, -3.035, 11.391], [12.781, -0.083, 11.391], [8.478, -9.372, 29.362], [7.318, -6.943, 29.387], [6.18, -10.458, 29.383], [12.093, -10.741, 29.359], [10.928, -8.329, 29.338], [9.719, -11.796, 29.453], [15.587, -12.07, 29.441], [14.399, -9.626, 29.332], [13.231, -13.126, 29.363], [17.999, -11.015, 29.388], [16.842, -14.482, 29.383], [7.943, -11.118, 31.27], [6.771, -8.708, 31.275], [5.581, -6.302, 31.277], [11.482, -12.481, 31.257], [10.307, -10.045, 31.284], [9.119, -7.643, 31.294], [15.008, -13.818, 31.282], [13.836, -11.383, 31.256], [12.658, -8.983, 31.25], [17.372, -12.742, 31.275], [16.194, -10.319, 31.296], [8.53, -9.384, 33.197], [7.352, -6.969, 33.197], [6.174, -10.458, 33.197], [12.066, -10.726, 33.197], [10.888, -8.311, 33.197], [9.709, -11.799, 33.197], [15.602, -12.068, 33.197], [14.423, -9.652, 33.197], [13.244, -13.141, 33.197], [17.959, -10.994, 33.197], [16.78, -14.483, 33.197], [7.941, -11.128, 35.091], [6.763, -8.713, 35.091], [5.584, -6.298, 35.091], [11.477, -12.47, 35.091], [10.298, -10.055, 35.091], [9.12, -7.64, 35.091], [15.012, -13.812, 35.091], [13.834, -11.397, 35.091], [12.655, -8.982, 35.091], [17.369, -12.738, 35.091], [16.191, -10.323, 35.091]]}, "notes_on_the_results": {"warnings": ["The energies of rutile's (110) slabs swing between odd and even numbers of layers. The work to part is 1.16 J/m² on six layers and 1.27 on seven, and thicker slabs weren't tried under this film."], "why_null": "work_to_part_before_sides_relax_J_per_m2, work_to_part_by_PET_MAD_J_per_m2 and given_back_as_sides_relax_J_per_m2 weren't calculated for the slabs that give the work to part. Values of electron_barrier_with_HSE06_edges_eV and barrier_range_over_the_middle_atoms_eV that aren't known to be sound are left out."}, "run_times": ["search of a film's placings with PET-MAD (116 atoms): 77 s on 16 vCPUs (AMD EPYC).", "r²SCAN+rVV10 relaxation of a slab, 5 runs (44 to 116 atoms): 25 to 440 s each on 16 vCPUs (AMD EPYC, Intel Xeon).", "r²SCAN+rVV10 relaxation of a joined cell, 2 runs (188 to 212 atoms): 450 to 625 s each on 32 vCPUs (AMD EPYC, Intel Xeon).", "r²SCAN+rVV10 relaxation of a bare slab, 4 runs (144 to 168 atoms): 68 to 419 s each on 16 vCPUs (AMD EPYC, Intel Xeon).", "r²SCAN+rVV10 relaxation of a bare film in the DFT code, 4 runs (44 atoms): 48 to 198 s each on 16 vCPUs (AMD EPYC, Intel Xeon)."]}